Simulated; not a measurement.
{"material": "TaSi₂ on InAlP₂(001)", "family": "semiconductors under one contact", "design": {"semiconductor": "InAlP2", "face": "(001)", "contact": "TaSi2"}, "name": "TaSi₂ on InAlP₂(001)", "semiconductor": "InAlP2", "semiconductor_face": "(001)", "contact": "TaSi2", "contact_structure": "CrSi₂ type", "contact_space_group": "P6_222", "spin": "none, so any magnetic order is left out", "terminating_element": null, "segregated_element": null, "method": "Periodic cells of alternating semiconductor and contact, each with two interfaces and its own orientation of the contact, which takes the strain. The learned potential PET-MAD chose each cell's endings and arrangement. Our DFT code then relaxed all but the semiconductor's middle in r²SCAN (PAW, 480 eV). A barrier joins r²SCAN's Fermi level to the bulk's HSE06 band edges through the electrostatic potential in that middle, with spin–orbit coupling in the valence edge. It and the interface energy are means of the cell's two interfaces. The interface energy is against the bulk semiconductor and the strained contact, whose strain energy is the learned potential's, at the chemical potentials given, which are in the middle of any range that is left free, and against the pure element for any added atoms. That with no reservoir has each cell at the potentials that favour it least, of those that the two crystals allow with the difference between the two mixed elements held as given. A relaxation has settled once its forces are under 0.12 eV/Å and the next step promises under 0.03 eV, or once they are under 0.35 eV/Å and two steps have gained under 0.03 eV.", "check_against_measurements": {"summary": "The calculated electron barriers were compared with 84 published values, for cleanly laid metals and a few silicides on 16 semiconductors, and their difference between two semiconductors under one contact was 0.42 eV off (root mean square), or 0.38 eV without two partly finished cases. Diamond, SiC, GaN and ZnO were then set aside, as their barriers had been 0.6 to 1.2 eV off in separate checks of changing the contact, and on the other eleven it was 0.30 eV off, against 0.58 eV for predicting none, with barriers that were 0.16 eV too low on average, and nearly 0.4 eV on ZnS, ZnTe and CdTe. The difference between two contacts on one III–V crystal was worse than predicting none, and so was that between two nitrides or other such compounds on Si or Ge. On Ge, counting a later comparison, six of the seven contacts that were calculated under 0.35 eV measure 0.49 to 0.60. The ordered alloys, InAs, GaSb, AlSb, AlP, BP, BAs, BeTe, CdSe, the polar faces of CdS, compound contacts on any of these but Si and Ge, hole barriers, interface energies and the effect of changing the face are unchecked.", "properties": {"electron barrier": {"bar": "missed, with an error in a change of 0.42 eV, against a bar of 0.40 and 1.50 for predicting no change, once two partly finished cases are counted", "least_change_taken_as_resolved": "0.45 eV"}}, "failed": {"a barrier's change between two contacts on one III–V crystal": "an error in a change of 0.22 eV, against a bar of 0.40 and 0.17 for predicting no change", "a barrier's change between two nitrides or other such compounds on Si or Ge": "an error in a change of 0.36 eV, against a bar of 0.40 and 0.26 for predicting no change"}}, "notes": ["every interface is clean and at 0 K; the search lets the outer 3 to 4 Å of each crystal mix, which for a reactive metal can take up most or all of the contact, as that may be only 11 Å thick", "the search is short and can miss the lowest arrangement, and the barriers have no image lowering or band bending", "the k-mesh is shifted to leave out the zone's centre, so states at a band's very edge aren't sampled; a negative barrier means that the Fermi level lies in the band, and its size is rough", "VASP supplied the band edges' small steps from the k-mesh to the true extrema, and the spin–orbit shift", "the two mixed elements' chemical potentials differ as the energies of formation of InP and AlP do, or as nearly as the contact allows", "InAlP₂ is an ordered crystal, which stands for the alloy with equal parts"], "caution": "Some of these results are doubtful; see the notes after them.", "electron_barrier_eV": 1.12, "hole_barrier_eV": 1.11, "hse06_band_gap_eV": 2.23, "interface_energy_J_per_m2": 1.39, "interface_energy_with_no_reservoir_J_per_m2": 1.77, "values_are": "means over the cells", "cells_without_a_result": 0, "barrier_standard_error_eV": 0.09, "barrier_standard_error_is": "from the difference between a cell's two interfaces", "chemical_potentials_against_the_elements_eV": {"In": -0.36, "Al": -1.1, "P": -0.36, "Ta": -0.69, "Si": -0.35}, "cells": [{"contact_face": "(10-10)", "contact_strains_percent": [4.3, -1.5], "area_angstrom2": 96.6, "formula": "Al24In24P56Si63Ta36", "electron_barrier_eV": 1.17, "hole_barrier_eV": 1.06, "interface_energy_J_per_m2": 1.23, "rough_electron_barriers_at_the_semiconductors_upper_and_lower_faces_from_the_field_in_its_middle_eV": [1.01, 1.33], "k_mesh": [4, 2, 1], "largest_force_eV_per_angstrom": 0.029, "relaxation_settled": true, "thickest_mixed_layer_angstrom": 0.0, "contact_atoms": 99, "contact_atoms_over_3.6_angstrom_from_the_semiconductors": 64, "structure_from_the_learned_potential": {"lattice_angstrom": [[8.024, 0.0, 0.0], [0.0, 12.035, 0.0], [-2.689, -4.02, 39.423]], "species": ["Si", "Si", "Si", "Ta", "Ta", "Ta", "Ta", "Ta", "Ta", "Si", "Si", "Si", "Si", "Si", "Si", "Si", "Si", "Si", "Ta", "Ta", "Ta", "P", "P", "P", "P", "P", "P", "In", "In", "In", "In", "In", "In", "P", "P", "P", "P", "P", "P", "Al", "Al", "Al", "Al", "Al", "Al", "P", "P", "P", "P", "P", "P", "In", "In", "In", "In", "In", "In", "P", "P", "P", "P", "P", "P", "Al", "Al", "Al", "Al", "Al", "Al", "P", "P", "P", "P", "P", "P", "In", "In", "In", "In", "In", "In", "P", "P", "P", "P", "P", "P", "Al", "Al", "Al", "Al", "Al", "Al", "P", "P", "P", "P", "P", "P", "In", "In", "In", "In", "In", "In", "P", "P", "P", "P", "P", "P", "Al", "Al", "Al", "Al", "Al", "Al", "P", "P", "P", "P", "P", "P", "P", "P", "Ta", "Ta", "Ta", "Ta", "Ta", "Ta", "Si", "Si", "Si", "Si", "Si", "Si", "Si", "Si", "Si", "Ta", "Ta", "Ta", "Si", "Si", "Si", "Si", "Si", "Si", "Si", "Si", "Si", "Ta", "Ta", "Ta", "Ta", "Ta", "Ta", "Si", "Si", "Si", "Si", "Si", "Si", "Si", "Si", "Si", "Ta", "Ta", "Ta", "Si", "Si", "Si", "Si", "Si", "Si", "Si", "Si", "Si", "Ta", "Ta", "Ta", "Ta", "Ta", "Ta", "Si", "Si", "Si", "Si", "Si", "Si", "Si", "Si", "Si", "Ta", "Ta", "Ta", "Si", "Si", "Si", "Si", "Si", "Si"], "cartesian_positions_angstrom": [[-0.002, 4.02, -14.966], [5.344, 12.026, -14.925], [2.676, 8.047, -14.923], [7.827, 11.691, -14.19], [0.196, 8.379, -14.19], [2.883, 0.36, -14.11], [5.134, 7.672, -14.108], [2.464, 3.644, -14.074], [5.555, 4.388, -14.081], [1.351, 6.022, -13.51], [6.679, 2.014, -13.514], [4.011, 10.036, -13.438], [7.053, 6.402, -12.773], [0.973, 1.638, -12.757], [4.353, 2.368, -12.703], [3.679, 5.659, -12.677], [1.626, 10.52, -12.599], [6.401, 9.554, -12.598], [-0.008, 4.019, -12.307], [5.463, 12.005, -12.227], [2.553, 8.069, -12.226], [0.059, 8.152, -11.655], [7.96, 11.915, -11.654], [3.069, 0.075, -11.469], [4.95, 7.96, -11.47], [2.338, 3.957, -11.422], [5.655, 4.085, -11.436], [6.0, 1.728, -9.967], [2.034, 6.315, -9.958], [5.892, 10.409, -9.84], [2.114, 9.666, -9.839], [2.191, 1.911, -9.801], [5.844, 6.132, -9.808], [7.99, 6.033, -8.415], [0.042, 1.999, -8.414], [8.018, 10.035, -8.395], [3.899, 6.017, -8.198], [4.139, 2.019, -8.197], [4.006, 10.035, -8.156], [0.004, 4.017, -7.08], [0.044, 12.032, -7.053], [7.982, 8.037, -7.054], [4.017, 4.019, -6.941], [3.993, 8.014, -6.92], [4.036, 0.022, -6.92], [6.078, -0.002, -5.696], [6.054, 4.016, -5.704], [6.022, 8.018, -5.685], [2.007, 0.006, -5.686], [1.978, 4.009, -5.705], [1.95, 8.026, -5.697], [6.018, 10.03, -4.14], [6.018, 2.006, -4.14], [6.018, 6.018, -4.14], [2.006, 10.03, -4.14], [2.006, 2.006, -4.14], [2.006, 6.018, -4.14], [0.0, 10.03, -2.588], [0.0, 2.006, -2.588], [0.0, 6.018, -2.588], [4.012, 10.03, -2.588], [4.012, 2.006, -2.588], [4.012, 6.018, -2.588], [0.0, 0.0, -1.294], [0.0, 4.012, -1.294], [0.0, 8.024, -1.294], [4.012, 12.035, -1.294], [4.012, 4.012, -1.294], [4.012, 8.024, -1.294], [6.018, 0.0, 0.0], [6.018, 4.012, 0.0], [6.018, 8.024, 0.0], [2.006, 0.0, 0.0], [2.006, 4.012, 0.0], [2.006, 8.024, 0.0], [6.018, 10.03, 1.552], [6.018, 2.006, 1.552], [6.018, 6.018, 1.552], [2.006, 10.03, 1.552], [2.006, 2.006, 1.552], [2.006, 6.018, 1.552], [0.0, 10.03, 3.104], [0.0, 2.006, 3.104], [0.0, 6.018, 3.104], [4.012, 10.03, 3.104], [4.012, 2.006, 3.104], [4.012, 6.018, 3.104], [0.0, 0.0, 4.398], [0.0, 4.012, 4.398], [0.0, 8.024, 4.398], [4.012, 12.035, 4.398], [4.012, 4.012, 4.398], [4.012, 8.024, 4.398], [6.023, 0.018, 5.679], [6.023, 4.04, 5.706], [6.019, 7.965, 5.703], [2.005, 0.047, 5.702], [2.001, 3.976, 5.706], [2.001, 7.992, 5.678], [2.039, 10.03, 7.164], [5.983, 10.017, 7.166], [6.087, 2.028, 7.234], [1.928, 5.985, 7.238], [1.967, 2.019, 7.343], [6.051, 5.996, 7.349], [0.001, 10.011, 8.62], [3.93, 6.052, 8.776], [4.086, 1.96, 8.772], [4.011, 10.022, 8.766], [7.976, 2.084, 8.943], [0.044, 5.9, 8.953], [4.008, 4.003, 9.976], [0.025, 11.948, 9.97], [8.0, 8.074, 9.972], [4.023, 11.999, 10.102], [3.995, 8.049, 10.106], [8.014, 3.981, 10.609], [6.061, 8.011, 11.282], [1.961, -0.001, 11.283], [6.086, 11.674, 11.401], [1.934, 8.373, 11.408], [5.634, 4.425, 11.627], [2.378, 3.583, 11.631], [6.7, 1.728, 12.305], [1.32, 6.279, 12.314], [1.125, 1.743, 13.024], [6.886, 6.27, 13.026], [3.67, 5.5, 13.042], [4.347, 2.506, 13.048], [6.462, 9.721, 13.074], [1.549, 10.33, 13.077], [8.018, 4.008, 13.784], [2.692, 8.044, 13.82], [5.317, 12.005, 13.82], [5.091, 7.63, 14.318], [2.917, 0.388, 14.325], [7.795, 11.65, 14.374], [0.214, 8.402, 14.376], [2.408, 3.607, 14.461], [5.6, 4.408, 14.463], [6.689, 1.98, 14.98], [1.317, 6.031, 14.984], [4.003, 10.024, 14.991], [1.153, 1.72, 15.712], [6.851, 6.301, 15.71], [6.507, 9.741, 15.727], [3.81, 5.74, 15.727], [1.499, 10.313, 15.729], [4.196, 2.278, 15.729], [8.013, 4.009, 16.316], [2.661, 8.021, 16.342], [5.342, -0.001, 16.342], [5.566, 4.333, 17.112], [0.216, 8.339, 17.1], [2.892, 0.33, 17.088], [5.109, 7.685, 17.082], [7.788, 11.71, 17.1], [2.436, 3.679, 17.113], [6.679, 2.005, 17.806], [1.321, 6.009, 17.806], [3.999, 10.026, 17.783], [3.75, 5.642, 18.486], [6.424, 9.652, 18.483], [1.08, 1.63, 18.491], [6.921, 6.387, 18.485], [1.575, 10.402, 18.49], [4.249, 2.376, 18.49], [8.012, 4.004, 19.118], [2.663, 8.019, 19.11], [5.336, -0.006, 19.11], [5.515, 4.285, 19.796], [0.168, 8.296, 19.794], [2.842, 0.272, 19.795], [5.158, 7.75, 19.787], [7.83, 11.762, 19.798], [2.481, 3.738, 19.803], [1.321, 6.017, 20.409], [3.996, 10.027, 20.4], [6.673, 2.005, 20.406], [6.896, 6.342, 21.172], [1.546, 10.353, 21.188], [4.217, 2.325, 21.18], [6.453, 9.702, 21.178], [1.102, 1.672, 21.191], [3.772, 5.687, 21.174], [8.008, 4.01, 21.888], [2.657, 8.018, 21.885], [5.333, -0.004, 21.879], [5.079, 7.653, 22.552], [7.76, 11.665, 22.589], [2.405, 3.644, 22.58], [0.237, 8.387, 22.579], [2.908, 0.365, 22.588], [5.587, 4.378, 22.555], [1.322, 6.012, 23.204], [3.996, 10.024, 23.195], [6.671, 1.999, 23.198], [6.865, 6.298, 23.878], [1.504, 10.307, 23.896], [4.164, 2.303, 23.87], [6.502, 9.736, 23.872], [1.138, 1.728, 23.902], [3.804, 5.739, 23.882]]}, "structure_relaxed_in_r2scan": {"lattice_angstrom": [[8.024, 0.0, 0.0], [0.0, 12.035, 0.0], [-2.685, -4.012, 39.491]], "species": ["Si", "Si", "Si", "Ta", "Ta", "Ta", "Ta", "Ta", "Ta", "Si", "Si", "Si", "Si", "Si", "Si", "Si", "Si", "Si", "Ta", "Ta", "Ta", "P", "P", "P", "P", "P", "P", "In", "In", "In", "In", "In", "In", "P", "P", "P", "P", "P", "P", "Al", "Al", "Al", "Al", "Al", "Al", "P", "P", "P", "P", "P", "P", "In", "In", "In", "In", "In", "In", "P", "P", "P", "P", "P", "P", "Al", "Al", "Al", "Al", "Al", "Al", "P", "P", "P", "P", "P", "P", "In", "In", "In", "In", "In", "In", "P", "P", "P", "P", "P", "P", "Al", "Al", "Al", "Al", "Al", "Al", "P", "P", "P", "P", "P", "P", "In", "In", "In", "In", "In", "In", "P", "P", "P", "P", "P", "P", "Al", "Al", "Al", "Al", "Al", "Al", "P", "P", "P", "P", "P", "P", "P", "P", "Ta", "Ta", "Ta", "Ta", "Ta", "Ta", "Si", "Si", "Si", "Si", "Si", "Si", "Si", "Si", "Si", "Ta", "Ta", "Ta", "Si", "Si", "Si", "Si", "Si", "Si", "Si", "Si", "Si", "Ta", "Ta", "Ta", "Ta", "Ta", "Ta", "Si", "Si", "Si", "Si", "Si", "Si", "Si", "Si", "Si", "Ta", "Ta", "Ta", "Si", "Si", "Si", "Si", "Si", "Si", "Si", "Si", "Si", "Ta", "Ta", "Ta", "Ta", "Ta", "Ta", "Si", "Si", "Si", "Si", "Si", "Si", "Si", "Si", "Si", "Ta", "Ta", "Ta", "Si", "Si", "Si", "Si", "Si", "Si"], "cartesian_positions_angstrom": [[0.001, 4.011, -14.959], [5.346, 12.02, -14.912], [2.684, 8.035, -14.907], [7.84, 11.695, -14.176], [0.187, 8.365, -14.176], [2.873, 0.355, -14.078], [5.155, 7.668, -14.074], [2.451, 3.639, -14.051], [5.575, 4.382, -14.048], [1.344, 6.026, -13.54], [6.684, 1.996, -13.544], [4.013, 10.03, -13.455], [7.044, 6.406, -12.71], [0.981, 1.616, -12.713], [4.345, 2.377, -12.659], [3.68, 5.634, -12.649], [1.621, 10.497, -12.613], [6.408, 9.563, -12.608], [-0.005, 4.013, -12.29], [5.442, 12.009, -12.235], [2.587, 8.048, -12.236], [0.102, 8.153, -11.629], [7.928, 11.902, -11.629], [3.04, 0.06, -11.433], [4.991, 7.968, -11.43], [2.338, 3.921, -11.408], [5.674, 4.101, -11.404], [5.965, 1.694, -9.976], [2.06, 6.328, -9.975], [5.886, 10.407, -9.838], [2.135, 9.656, -9.841], [2.165, 1.88, -9.758], [5.862, 6.144, -9.756], [8.024, 6.042, -8.408], [0.002, 1.982, -8.409], [8.023, 10.029, -8.406], [3.898, 6.002, -8.195], [4.127, 2.02, -8.194], [4.01, 10.029, -8.172], [0.001, 4.011, -7.081], [0.027, 12.018, -7.051], [7.995, 8.041, -7.05], [4.013, 4.011, -6.933], [3.999, 8.009, -6.928], [4.023, 0.013, -6.927], [6.062, -0.004, -5.69], [6.052, 4.016, -5.699], [6.026, 8.019, -5.685], [1.995, 0.005, -5.685], [1.973, 4.007, -5.699], [1.961, 8.028, -5.69], [6.018, 10.03, -4.14], [6.018, 2.006, -4.14], [6.018, 6.018, -4.14], [2.006, 10.03, -4.14], [2.006, 2.006, -4.14], [2.006, 6.018, -4.14], [0.0, 10.03, -2.588], [0.0, 2.006, -2.588], [0.0, 6.018, -2.588], [4.012, 10.03, -2.588], [4.012, 2.006, -2.588], [4.012, 6.018, -2.588], [0.0, 0.0, -1.294], [0.0, 4.012, -1.294], [0.0, 8.024, -1.294], [4.012, 12.035, -1.294], [4.012, 4.012, -1.294], [4.012, 8.024, -1.294], [6.018, 0.0, 0.0], [6.018, 4.012, 0.0], [6.018, 8.024, 0.0], [2.006, 0.0, 0.0], [2.006, 4.012, 0.0], [2.006, 8.024, 0.0], [6.018, 10.03, 1.552], [6.018, 2.006, 1.552], [6.018, 6.018, 1.552], [2.006, 10.03, 1.552], [2.006, 2.006, 1.552], [2.006, 6.018, 1.552], [0.0, 10.03, 3.104], [0.0, 2.006, 3.104], [0.0, 6.018, 3.104], [4.012, 10.03, 3.104], [4.012, 2.006, 3.104], [4.012, 6.018, 3.104], [0.0, 0.0, 4.398], [0.0, 4.012, 4.398], [0.0, 8.024, 4.398], [4.012, 12.035, 4.398], [4.012, 4.012, 4.398], [4.012, 8.024, 4.398], [6.025, 0.019, 5.689], [6.022, 4.038, 5.705], [6.018, 7.974, 5.709], [2.005, 0.05, 5.709], [2.001, 3.986, 5.705], [1.998, 8.005, 5.688], [2.036, 10.041, 7.178], [5.983, 10.018, 7.18], [6.092, 2.033, 7.236], [1.927, 5.99, 7.237], [1.973, 2.028, 7.337], [6.048, 5.996, 7.337], [-0.002, 10.027, 8.648], [3.931, 6.052, 8.77], [4.089, 1.971, 8.771], [4.009, 10.03, 8.778], [7.988, 2.121, 8.946], [0.032, 5.898, 8.948], [4.008, 4.011, 9.967], [0.008, 11.988, 9.963], [8.011, 8.066, 9.965], [4.016, 12.008, 10.102], [4.002, 8.051, 10.1], [8.021, 4.006, 10.618], [6.072, 7.992, 11.28], [1.944, 0.03, 11.282], [6.085, 11.707, 11.406], [1.934, 8.349, 11.409], [5.611, 4.463, 11.618], [2.405, 3.557, 11.617], [6.701, 1.752, 12.381], [1.309, 6.264, 12.386], [1.133, 1.738, 13.039], [6.875, 6.282, 13.037], [3.694, 5.523, 13.036], [4.317, 2.492, 13.039], [6.416, 9.718, 13.07], [1.594, 10.339, 13.07], [8.016, 4.01, 13.791], [2.684, 8.058, 13.832], [5.322, 11.996, 13.834], [5.069, 7.653, 14.309], [2.938, 0.367, 14.312], [7.807, 11.643, 14.357], [0.2, 8.414, 14.357], [2.393, 3.639, 14.447], [5.617, 4.38, 14.447], [6.696, 1.981, 15.01], [1.311, 6.039, 15.013], [4.004, 10.027, 15.003], [1.157, 1.725, 15.707], [6.85, 6.296, 15.704], [6.522, 9.745, 15.729], [3.818, 5.722, 15.714], [1.487, 10.312, 15.729], [4.19, 2.295, 15.717], [8.016, 4.011, 16.337], [2.662, 8.003, 16.364], [5.345, 0.015, 16.363], [5.562, 4.331, 17.134], [0.199, 8.329, 17.119], [2.872, 0.325, 17.111], [5.133, 7.697, 17.106], [7.81, 11.728, 17.122], [2.444, 3.686, 17.134], [6.678, 2.003, 17.847], [1.33, 6.016, 17.843], [4.003, 10.029, 17.81], [3.756, 5.654, 18.52], [6.428, 9.668, 18.513], [1.088, 1.651, 18.527], [6.921, 6.37, 18.517], [1.582, 10.391, 18.521], [4.25, 2.366, 18.524], [8.017, 4.009, 19.141], [2.667, 8.023, 19.136], [5.341, -0.001, 19.142], [5.52, 4.286, 19.838], [0.167, 8.297, 19.825], [2.839, 0.273, 19.823], [5.168, 7.748, 19.816], [7.843, 11.761, 19.827], [2.488, 3.739, 19.844], [1.33, 6.014, 20.453], [4.0, 10.026, 20.45], [6.684, 2.006, 20.456], [6.891, 6.331, 21.228], [1.53, 10.35, 21.247], [4.211, 2.317, 21.236], [6.475, 9.717, 21.231], [1.125, 1.681, 21.25], [3.792, 5.704, 21.226], [8.02, 4.009, 21.942], [2.66, 8.022, 21.937], [5.343, 0.001, 21.924], [5.094, 7.662, 22.621], [7.774, 11.677, 22.659], [2.419, 3.652, 22.651], [0.238, 8.38, 22.647], [2.911, 0.36, 22.66], [5.585, 4.369, 22.624], [1.33, 6.018, 23.256], [4.002, 10.024, 23.228], [6.679, 2.009, 23.236], [6.855, 6.278, 23.929], [1.5, 10.303, 23.965], [4.172, 2.28, 23.937], [6.51, 9.752, 23.932], [1.159, 1.729, 23.969], [3.827, 5.76, 23.932]]}}, {"contact_face": "(0001)", "contact_strains_percent": [0.7, -3.1], "area_angstrom2": 96.6, "formula": "Al24In24P52Si80Ta41", "electron_barrier_eV": 1.11, "hole_barrier_eV": 1.12, "interface_energy_J_per_m2": 1.6, "rough_electron_barriers_at_the_semiconductors_upper_and_lower_faces_from_the_field_in_its_middle_eV": [1.05, 1.17], "k_mesh": [4, 2, 1], "largest_force_eV_per_angstrom": 0.084, "relaxation_settled": true, "thickest_mixed_layer_angstrom": 0.2, "contact_atoms": 121, "contact_atoms_over_3.6_angstrom_from_the_semiconductors": 90, "structure_from_the_learned_potential": {"lattice_angstrom": [[-8.024, 0.0, 0.0], [-4.012, -12.035, 0.0], [0.196, 0.505, 41.602]], "species": ["Ta", "Ta", "Ta", "Ta", "Si", "Si", "Ta", "Si", "Si", "Si", "Si", "Si", "Si", "Si", "Si", "Si", "Si", "Si", "Si", "Si", "Si", "Si", "Si", "Ta", "Ta", "Ta", "Ta", "Si", "Si", "Ta", "P", "P", "P", "P", "In", "In", "In", "In", "In", "In", "P", "P", "P", "P", "P", "P", "Al", "Al", "Al", "Al", "Al", "Al", "P", "P", "P", "P", "P", "P", "In", "In", "In", "In", "In", "In", "P", "P", "P", "P", "P", "P", "Al", "Al", "Al", "Al", "Al", "Al", "P", "P", "P", "P", "P", "P", "In", "In", "In", "In", "In", "In", "P", "P", "P", "P", "P", "P", "Al", "Al", "Al", "Al", "Al", "Al", "P", "P", "P", "P", "P", "P", "In", "In", "In", "In", "In", "In", "P", "P", "P", "P", "P", "P", "Al", "Al", "Al", "Al", "Al", "Al", "P", "P", "P", "P", "Ta", "P", "P", "Ta", "Si", "Ta", "Si", "Si", "Si", "Si", "Ta", "Si", "Si", "Si", "Ta", "Si", "Ta", "Si", "Si", "Si", "Si", "Si", "Ta", "Ta", "Si", "Si", "Si", "Si", "Ta", "Ta", "Ta", "Si", "Si", "Si", "Si", "Si", "Si", "Si", "Ta", "Ta", "Ta", "Ta", "Ta", "Si", "Si", "Si", "Si", "Si", "Ta", "Ta", "Ta", "Ta", "Ta", "Si", "Si", "Si", "Si", "Si", "Si", "Si", "Si", "Si", "Si", "Si", "Si", "Si", "Si", "Si", "Si", "Si", "Si", "Si", "Si", "Ta", "Ta", "Ta", "Ta", "Ta", "Si", "Si", "Si", "Si", "Si", "Ta", "Ta", "Ta", "Ta", "Ta", "Si", "Si", "Si", "Si", "Si"], "cartesian_positions_angstrom": [[-6.018, -4.8, -14.947], [-10.03, -7.225, -14.947], [-6.019, -9.608, -14.907], [-2.005, -2.415, -14.907], [-3.347, -4.859, -14.891], [-7.366, -7.297, -14.891], [-6.018, 0.004, -14.882], [-4.673, -7.165, -14.889], [-8.677, -4.723, -14.888], [-3.35, -9.698, -14.86], [-7.355, -2.459, -14.859], [-4.67, -2.326, -14.856], [-8.688, -9.563, -14.856], [-3.347, -0.064, -14.834], [-4.676, -11.958, -14.835], [-4.696, -4.992, -12.782], [-3.319, -7.039, -12.776], [-7.325, -5.003, -12.769], [-8.715, -7.016, -12.773], [-4.667, -9.84, -12.725], [-8.668, -2.152, -12.728], [-7.375, -9.867, -12.727], [-3.352, -2.187, -12.717], [-2.007, -4.811, -12.677], [-6.015, -7.21, -12.677], [-10.032, -9.665, -12.647], [-6.016, -2.356, -12.648], [-4.689, 0.002, -12.567], [-11.357, -12.024, -12.575], [-6.019, -12.029, -12.528], [-8.03, -3.634, -11.191], [-8.031, -8.387, -11.189], [-4.026, -3.645, -11.171], [-4.0, -8.386, -11.171], [-2.012, -5.828, -9.96], [-6.018, -6.201, -9.958], [-6.008, -10.549, -9.908], [-2.013, -1.476, -9.909], [-6.023, -1.65, -9.845], [-10.025, -10.368, -9.841], [-8.025, -6.011, -8.338], [-4.013, -6.014, -8.332], [-7.986, -10.09, -8.284], [-8.057, -1.933, -8.285], [-4.035, -10.097, -8.277], [-3.986, -1.929, -8.282], [-8.024, -3.994, -7.038], [-8.018, -8.028, -7.037], [-4.009, -3.993, -7.037], [-4.01, -8.031, -7.034], [-8.01, -12.026, -6.918], [-0.009, 0.002, -6.916], [-10.025, -8.031, -5.724], [-2.004, -4.01, -5.72], [-6.014, -8.025, -5.719], [-6.016, -4.004, -5.725], [-10.027, -12.036, -5.664], [-6.016, -12.036, -5.643], [-10.03, -10.03, -4.14], [-2.006, -6.018, -4.14], [-6.018, -10.03, -4.14], [-6.018, -6.018, -4.14], [-6.018, -2.006, -4.14], [-2.006, -2.006, -4.14], [-8.024, -10.03, -2.588], [-8.024, -6.018, -2.588], [-4.012, -10.03, -2.588], [-4.012, -6.018, -2.588], [-4.012, -2.006, -2.588], [-8.024, -2.006, -2.588], [-8.024, -8.024, -1.294], [-8.024, -4.012, -1.294], [-4.012, -8.024, -1.294], [-4.012, -4.012, -1.294], [-8.024, -12.035, -1.294], [0.0, 0.0, -1.294], [-10.03, -8.024, 0.0], [-2.006, -4.012, 0.0], [-6.018, -8.024, 0.0], [-6.018, -4.012, 0.0], [-10.03, -12.035, 0.0], [-6.018, -12.035, 0.0], [-10.03, -10.03, 1.552], [-2.006, -6.018, 1.552], [-6.018, -10.03, 1.552], [-6.018, -6.018, 1.552], [-6.018, -2.006, 1.552], [-2.006, -2.006, 1.552], [-8.024, -10.03, 3.104], [-8.024, -6.018, 3.104], [-4.012, -10.03, 3.104], [-4.012, -6.018, 3.104], [-4.012, -2.006, 3.104], [-8.024, -2.006, 3.104], [-8.024, -8.024, 4.398], [-8.024, -4.012, 4.398], [-4.012, -8.024, 4.398], [-4.012, -4.012, 4.398], [-8.024, -12.035, 4.398], [0.0, 0.0, 4.398], [-10.034, -8.057, 5.699], [-1.999, -4.023, 5.681], [-6.011, -8.004, 5.685], [-6.031, -3.999, 5.699], [-10.042, -12.078, 5.713], [-6.002, -12.001, 5.685], [-2.02, -1.985, 7.196], [-2.021, -6.034, 7.232], [-6.073, -6.003, 7.248], [-5.929, -9.989, 7.259], [-10.036, -10.077, 7.275], [-6.072, -2.031, 7.324], [-7.962, -10.108, 8.728], [-4.042, -5.793, 8.765], [-3.976, -1.988, 8.767], [-8.134, -2.243, 8.817], [-8.069, -6.248, 8.831], [-3.973, -9.929, 8.847], [-4.003, -7.816, 9.905], [-3.893, -0.016, 10.039], [-8.106, -4.265, 10.074], [-8.033, -8.252, 10.154], [-4.063, -3.869, 10.19], [-7.645, -1.446, 11.025], [-10.001, -11.771, 11.107], [-5.876, -8.372, 11.246], [-6.172, -3.622, 11.289], [-10.152, -8.069, 11.395], [-3.947, -10.306, 11.425], [-1.89, -0.11, 11.504], [-2.018, -3.99, 11.616], [-1.762, -1.965, 13.396], [-7.211, -11.542, 13.47], [-9.837, -6.642, 13.512], [-3.112, -9.017, 13.509], [-7.193, -6.674, 13.545], [-4.477, -6.663, 13.567], [-4.418, -1.909, 13.572], [-9.842, -11.574, 13.581], [-8.4, -9.162, 13.59], [-7.188, -1.945, 13.584], [-3.249, -4.33, 13.594], [-5.794, -9.07, 13.597], [-4.472, -11.539, 13.622], [-5.835, -4.316, 13.655], [-8.421, -4.324, 13.66], [-3.138, -1.832, 15.712], [-8.505, -1.97, 15.723], [-8.488, -6.774, 15.735], [-3.156, -6.639, 15.737], [-9.834, -9.123, 15.754], [-5.835, -11.518, 15.757], [-4.454, -9.171, 15.764], [-11.19, -11.47, 15.762], [-8.464, -11.59, 15.767], [-7.19, -9.062, 15.774], [-5.819, -1.902, 15.781], [-5.827, -6.718, 15.8], [-1.826, -4.297, 15.8], [-7.192, -4.251, 15.816], [-4.468, -4.368, 15.822], [-2.542, -0.686, 17.953], [-10.565, -10.321, 17.947], [-6.561, -7.92, 17.963], [-2.546, -5.519, 17.953], [-6.552, -3.093, 17.96], [-7.834, -0.694, 17.934], [-7.834, -10.324, 17.957], [-3.822, -7.914, 17.946], [-7.84, -5.515, 17.957], [-3.815, -3.092, 17.954], [-5.094, -0.687, 17.952], [-5.1, -10.318, 17.94], [-9.112, -7.918, 17.947], [-5.104, -5.507, 17.967], [-1.082, -3.092, 17.961], [-1.814, -1.894, 20.136], [-9.838, -11.524, 20.13], [-5.825, -9.121, 20.132], [-9.839, -6.712, 20.133], [-5.826, -4.3, 20.132], [-7.184, -1.95, 20.142], [-7.181, -11.586, 20.147], [-3.171, -9.181, 20.14], [-7.183, -6.774, 20.146], [-3.169, -4.364, 20.139], [-4.466, -11.462, 20.139], [-8.482, -9.054, 20.144], [-4.466, -6.649, 20.144], [-8.48, -4.237, 20.143], [-4.468, -1.83, 20.146], [-11.197, -11.466, 22.345], [-7.185, -9.067, 22.342], [-3.172, -6.654, 22.339], [-7.184, -4.242, 22.337], [-3.172, -1.834, 22.344], [-8.476, -1.947, 22.345], [-8.477, -11.582, 22.347], [-4.465, -9.181, 22.343], [-8.478, -6.772, 22.339], [-4.465, -4.36, 22.339], [-5.823, -1.892, 22.351], [-5.824, -11.525, 22.353], [-9.838, -9.123, 22.35], [-5.825, -6.714, 22.347], [-1.812, -4.3, 22.347], [-2.546, -0.689, 24.532], [-10.564, -10.326, 24.536], [-6.552, -7.921, 24.513], [-2.541, -5.5, 24.508], [-6.562, -3.088, 24.51], [-7.834, -0.692, 24.554], [-7.826, -10.326, 24.555], [-3.814, -7.921, 24.544], [-7.83, -5.509, 24.532], [-3.822, -3.098, 24.544], [-5.096, -0.69, 24.539], [-5.091, -10.325, 24.533], [-9.098, -7.928, 24.512], [-5.095, -5.514, 24.511], [-1.084, -3.093, 24.516]]}, "structure_relaxed_in_r2scan": {"lattice_angstrom": [[-8.024, 0.0, 0.0], [-4.012, -12.035, 0.0], [0.184, 0.504, 41.59]], "species": ["Ta", "Ta", "Ta", "Ta", "Si", "Si", "Ta", "Si", "Si", "Si", "Si", "Si", "Si", "Si", "Si", "Si", "Si", "Si", "Si", "Si", "Si", "Si", "Si", "Ta", "Ta", "Ta", "Ta", "Si", "Si", "Ta", "P", "P", "P", "P", "In", "In", "In", "In", "In", "In", "P", "P", "P", "P", "P", "P", "Al", "Al", "Al", "Al", "Al", "Al", "P", "P", "P", "P", "P", "P", "In", "In", "In", "In", "In", "In", "P", "P", "P", "P", "P", "P", "Al", "Al", "Al", "Al", "Al", "Al", "P", "P", "P", "P", "P", "P", "In", "In", "In", "In", "In", "In", "P", "P", "P", "P", "P", "P", "Al", "Al", "Al", "Al", "Al", "Al", "P", "P", "P", "P", "P", "P", "In", "In", "In", "In", "In", "In", "P", "P", "P", "P", "P", "P", "Al", "Al", "Al", "Al", "Al", "Al", "P", "P", "P", "P", "Ta", "P", "P", "Ta", "Si", "Ta", "Si", "Si", "Si", "Si", "Ta", "Si", "Si", "Si", "Ta", "Si", "Ta", "Si", "Si", "Si", "Si", "Si", "Ta", "Ta", "Si", "Si", "Si", "Si", "Ta", "Ta", "Ta", "Si", "Si", "Si", "Si", "Si", "Si", "Si", "Ta", "Ta", "Ta", "Ta", "Ta", "Si", "Si", "Si", "Si", "Si", "Ta", "Ta", "Ta", "Ta", "Ta", "Si", "Si", "Si", "Si", "Si", "Si", "Si", "Si", "Si", "Si", "Si", "Si", "Si", "Si", "Si", "Si", "Si", "Si", "Si", "Si", "Ta", "Ta", "Ta", "Ta", "Ta", "Si", "Si", "Si", "Si", "Si", "Ta", "Ta", "Ta", "Ta", "Ta", "Si", "Si", "Si", "Si", "Si"], "cartesian_positions_angstrom": [[-6.011, -4.783, -14.903], [-10.036, -7.241, -14.903], [-6.012, -9.608, -14.855], [-2.011, -2.417, -14.856], [-3.345, -4.85, -14.866], [-7.384, -7.315, -14.858], [-6.018, 0.003, -14.882], [-4.678, -7.175, -14.866], [-8.662, -4.71, -14.859], [-3.342, -9.69, -14.844], [-7.37, -2.471, -14.845], [-4.681, -2.336, -14.846], [-8.678, -9.554, -14.844], [-3.372, -0.065, -14.816], [-4.651, -11.96, -14.816], [-4.673, -5.006, -12.74], [-3.35, -7.021, -12.739], [-7.348, -5.021, -12.737], [-8.698, -7.004, -12.737], [-4.622, -9.874, -12.69], [-8.636, -2.121, -12.678], [-7.411, -9.904, -12.677], [-3.402, -2.152, -12.691], [-1.998, -4.809, -12.684], [-6.025, -7.216, -12.684], [-10.026, -9.679, -12.663], [-6.021, -2.349, -12.666], [-4.703, 0.006, -12.583], [-11.344, -12.031, -12.582], [-6.018, -12.03, -12.58], [-8.023, -3.628, -11.142], [-8.027, -8.398, -11.142], [-4.035, -3.623, -11.128], [-3.987, -8.403, -11.127], [-2.011, -5.862, -9.968], [-6.012, -6.169, -9.968], [-6.0, -10.539, -9.945], [-2.022, -1.49, -9.945], [-6.02, -1.691, -9.834], [-10.025, -10.338, -9.834], [-8.024, -6.016, -8.352], [-4.011, -6.015, -8.345], [-7.972, -10.095, -8.292], [-8.074, -1.938, -8.293], [-4.046, -10.102, -8.281], [-3.976, -1.93, -8.282], [-8.03, -4.002, -7.04], [-8.017, -8.031, -7.04], [-4.012, -3.998, -7.034], [-4.011, -8.033, -7.035], [-8.017, -12.029, -6.924], [-0.005, -0.004, -6.925], [-10.025, -8.034, -5.722], [-2.007, -4.011, -5.713], [-6.016, -8.023, -5.714], [-6.022, -4.0, -5.722], [-10.029, -12.035, -5.659], [-6.017, -12.035, -5.644], [-10.03, -10.03, -4.14], [-2.006, -6.018, -4.14], [-6.018, -10.03, -4.14], [-6.018, -6.018, -4.14], [-6.018, -2.006, -4.14], [-2.006, -2.006, -4.14], [-8.024, -10.03, -2.588], [-8.024, -6.018, -2.588], [-4.012, -10.03, -2.588], [-4.012, -6.018, -2.588], [-4.012, -2.006, -2.588], [-8.024, -2.006, -2.588], [-8.024, -8.024, -1.294], [-8.024, -4.012, -1.294], [-4.012, -8.024, -1.294], [-4.012, -4.012, -1.294], [-8.024, -12.035, -1.294], [0.0, 0.0, -1.294], [-10.03, -8.024, 0.0], [-2.006, -4.012, 0.0], [-6.018, -8.024, 0.0], [-6.018, -4.012, 0.0], [-10.03, -12.035, 0.0], [-6.018, -12.035, 0.0], [-10.03, -10.03, 1.552], [-2.006, -6.018, 1.552], [-6.018, -10.03, 1.552], [-6.018, -6.018, 1.552], [-6.018, -2.006, 1.552], [-2.006, -2.006, 1.552], [-8.024, -10.03, 3.104], [-8.024, -6.018, 3.104], [-4.012, -10.03, 3.104], [-4.012, -6.018, 3.104], [-4.012, -2.006, 3.104], [-8.024, -2.006, 3.104], [-8.024, -8.024, 4.398], [-8.024, -4.012, 4.398], [-4.012, -8.024, 4.398], [-4.012, -4.012, 4.398], [-8.024, -12.035, 4.398], [0.0, 0.0, 4.398], [-10.032, -8.054, 5.704], [-1.998, -4.011, 5.684], [-6.009, -8.008, 5.694], [-6.025, -3.997, 5.706], [-10.037, -12.053, 5.728], [-6.004, -11.993, 5.69], [-2.008, -1.976, 7.193], [-1.998, -6.025, 7.22], [-6.037, -6.005, 7.246], [-5.914, -9.993, 7.267], [-10.024, -10.054, 7.301], [-6.05, -2.021, 7.313], [-7.939, -10.079, 8.753], [-4.004, -5.782, 8.768], [-3.96, -1.974, 8.765], [-8.111, -2.235, 8.8], [-8.042, -6.237, 8.815], [-3.969, -9.909, 8.86], [-3.959, -7.797, 9.902], [-3.898, -0.008, 10.031], [-8.058, -4.255, 10.029], [-7.982, -8.207, 10.159], [-4.035, -3.858, 10.173], [-7.565, -1.491, 10.989], [-10.019, -11.744, 11.082], [-5.826, -8.255, 11.295], [-6.138, -3.601, 11.256], [-10.098, -8.132, 11.386], [-3.951, -10.289, 11.47], [-1.943, -0.022, 11.544], [-1.971, -4.026, 11.621], [-1.787, -1.937, 13.393], [-7.241, -11.563, 13.497], [-9.867, -6.659, 13.474], [-3.134, -9.017, 13.504], [-7.225, -6.642, 13.512], [-4.511, -6.659, 13.476], [-4.409, -1.917, 13.546], [-9.877, -11.564, 13.571], [-8.424, -9.187, 13.583], [-7.238, -1.926, 13.55], [-3.269, -4.317, 13.565], [-5.814, -9.124, 13.618], [-4.49, -11.569, 13.63], [-5.85, -4.305, 13.646], [-8.451, -4.318, 13.623], [-3.174, -1.839, 15.716], [-8.514, -1.991, 15.723], [-8.502, -6.767, 15.712], [-3.195, -6.638, 15.718], [-9.853, -9.12, 15.763], [-5.861, -11.514, 15.776], [-4.47, -9.2, 15.765], [-11.214, -11.446, 15.761], [-8.506, -11.608, 15.763], [-7.204, -9.057, 15.768], [-5.834, -1.919, 15.751], [-5.842, -6.741, 15.754], [-1.836, -4.32, 15.774], [-7.199, -4.251, 15.79], [-4.481, -4.396, 15.799], [-2.554, -0.711, 17.954], [-10.579, -10.329, 17.952], [-6.559, -7.92, 17.961], [-2.557, -5.525, 17.95], [-6.567, -3.1, 17.955], [-7.85, -0.701, 17.938], [-7.843, -10.333, 17.942], [-3.823, -7.919, 17.952], [-7.849, -5.518, 17.948], [-3.833, -3.099, 17.951], [-5.112, -0.698, 17.948], [-5.108, -10.317, 17.952], [-9.12, -7.908, 17.942], [-5.11, -5.522, 17.954], [-1.101, -3.098, 17.955], [-1.822, -1.901, 20.151], [-9.845, -11.531, 20.143], [-5.836, -9.12, 20.15], [-9.847, -6.716, 20.146], [-5.835, -4.305, 20.14], [-7.198, -1.957, 20.137], [-7.195, -11.59, 20.141], [-3.188, -9.186, 20.14], [-7.198, -6.774, 20.14], [-3.184, -4.372, 20.134], [-4.47, -11.466, 20.137], [-8.484, -9.061, 20.137], [-4.471, -6.652, 20.143], [-8.485, -4.242, 20.136], [-4.47, -1.836, 20.141], [-11.204, -11.464, 22.354], [-7.198, -9.065, 22.354], [-3.183, -6.654, 22.35], [-7.196, -4.242, 22.348], [-3.182, -1.832, 22.355], [-8.48, -1.953, 22.354], [-8.487, -11.59, 22.354], [-4.476, -9.187, 22.356], [-8.483, -6.776, 22.35], [-4.474, -4.366, 22.347], [-5.832, -1.897, 22.347], [-5.834, -11.529, 22.352], [-9.848, -9.12, 22.346], [-5.833, -6.718, 22.346], [-1.823, -4.304, 22.342], [-2.549, -0.685, 24.555], [-10.574, -10.324, 24.538], [-6.56, -7.925, 24.533], [-2.552, -5.5, 24.529], [-6.572, -3.099, 24.519], [-7.84, -0.688, 24.552], [-7.84, -10.33, 24.551], [-3.826, -7.92, 24.546], [-7.839, -5.509, 24.54], [-3.83, -3.1, 24.545], [-5.105, -0.694, 24.537], [-5.106, -10.335, 24.556], [-9.108, -7.922, 24.521], [-5.102, -5.517, 24.528], [-1.096, -3.094, 24.532]]}}, {"contact_face": "(10-10)", "contact_strains_percent": [4.3, -1.5], "area_angstrom2": 96.6, "formula": "Al24In24P54Si56Ta33", "electron_barrier_eV": 1.09, "hole_barrier_eV": 1.14, "interface_energy_J_per_m2": 1.34, "rough_electron_barriers_at_the_semiconductors_upper_and_lower_faces_from_the_field_in_its_middle_eV": [0.87, 1.32], "k_mesh": [4, 2, 1], "largest_force_eV_per_angstrom": 0.073, "relaxation_settled": true, "thickest_mixed_layer_angstrom": 0.0, "contact_atoms": 89, "contact_atoms_over_3.6_angstrom_from_the_semiconductors": 57, "structure_from_the_learned_potential": {"lattice_angstrom": [[8.024, 0.0, 0.0], [0.0, 12.035, 0.0], [1.007, -0.006, 37.981]], "species": ["Si", "Si", "Si", "Si", "Si", "Si", "Ta", "Ta", "Ta", "Si", "Si", "Si", "Si", "Si", "Si", "Si", "Si", "Si", "Ta", "Ta", "Ta", "Ta", "Ta", "Ta", "P", "P", "P", "P", "P", "P", "In", "In", "In", "In", "In", "In", "P", "P", "P", "P", "P", "P", "Al", "Al", "Al", "Al", "Al", "Al", "P", "P", "P", "P", "P", "P", "In", "In", "In", "In", "In", "In", "P", "P", "P", "P", "P", "P", "Al", "Al", "Al", "Al", "Al", "Al", "P", "P", "P", "P", "P", "P", "In", "In", "In", "In", "In", "In", "P", "P", "P", "P", "P", "P", "Al", "Al", "Al", "Al", "Al", "Al", "P", "P", "P", "P", "P", "P", "In", "In", "In", "In", "In", "In", "P", "P", "P", "P", "P", "P", "Al", "Al", "Al", "Al", "Al", "Al", "P", "P", "P", "P", "P", "P", "Si", "Si", "Si", "Si", "Ta", "Ta", "Ta", "Ta", "Ta", "Ta", "Si", "Si", "Si", "Si", "Si", "Si", "Si", "Ta", "Ta", "Ta", "Si", "Si", "Si", "Si", "Si", "Si", "Si", "Si", "Si", "Ta", "Ta", "Ta", "Ta", "Ta", "Ta", "Si", "Si", "Si", "Si", "Si", "Si", "Si", "Si", "Si", "Ta", "Ta", "Ta", "Si", "Si", "Si", "Si", "Si", "Si", "Si", "Si", "Si", "Ta", "Ta", "Ta", "Ta", "Ta", "Ta", "Si", "Si", "Si"], "cartesian_positions_angstrom": [[3.207, 11.757, -15.29], [0.178, 0.268, -15.287], [2.792, 8.274, -15.268], [5.486, 4.282, -15.26], [0.5, 3.718, -15.254], [5.829, 7.724, -15.244], [0.294, 8.004, -14.619], [3.001, 4.008, -14.542], [5.712, 12.051, -14.547], [4.603, 9.629, -14.003], [1.459, 10.418, -13.937], [1.963, 1.627, -13.919], [7.227, 5.614, -13.909], [6.744, 2.402, -13.894], [4.021, 6.414, -13.832], [7.101, 10.065, -13.317], [1.589, 5.966, -13.287], [4.343, 1.995, -13.212], [0.112, 0.35, -12.646], [3.426, 11.631, -12.627], [5.359, 4.345, -12.591], [0.617, 3.649, -12.578], [5.912, 7.796, -12.569], [2.521, 8.267, -12.552], [0.17, 8.174, -12.046], [2.99, 4.071, -11.819], [5.831, 0.129, -11.592], [4.39, 9.489, -11.614], [1.707, 11.869, -10.869], [6.982, 3.954, -10.825], [2.155, 6.363, -10.134], [6.048, 6.326, -10.005], [1.804, 2.195, -9.965], [2.085, 9.596, -9.75], [6.1, 10.187, -9.772], [5.919, 1.948, -9.725], [0.101, 6.066, -8.443], [4.054, 6.049, -8.363], [3.844, 2.072, -8.33], [0.045, 9.938, -8.22], [7.981, 1.973, -8.189], [4.062, 10.031, -8.182], [8.01, 4.072, -7.054], [3.992, 4.076, -7.03], [3.966, 0.051, -7.003], [4.065, 7.987, -6.97], [8.053, 7.933, -6.972], [0.021, 12.001, -6.958], [5.998, 0.003, -5.711], [6.007, 4.033, -5.722], [6.057, 7.999, -5.671], [2.007, -0.006, -5.666], [1.987, 4.027, -5.714], [2.041, 8.018, -5.686], [6.018, 10.03, -4.14], [6.018, 2.006, -4.14], [6.018, 6.018, -4.14], [2.006, 10.03, -4.14], [2.006, 2.006, -4.14], [2.006, 6.018, -4.14], [0.0, 10.03, -2.588], [0.0, 2.006, -2.588], [0.0, 6.018, -2.588], [4.012, 10.03, -2.588], [4.012, 2.006, -2.588], [4.012, 6.018, -2.588], [0.0, 0.0, -1.294], [0.0, 4.012, -1.294], [0.0, 8.024, -1.294], [4.012, 12.035, -1.294], [4.012, 4.012, -1.294], [4.012, 8.024, -1.294], [6.018, 0.0, 0.0], [6.018, 4.012, 0.0], [6.018, 8.024, 0.0], [2.006, 0.0, 0.0], [2.006, 4.012, 0.0], [2.006, 8.024, 0.0], [6.018, 10.03, 1.552], [6.018, 2.006, 1.552], [6.018, 6.018, 1.552], [2.006, 10.03, 1.552], [2.006, 2.006, 1.552], [2.006, 6.018, 1.552], [0.0, 10.03, 3.104], [0.0, 2.006, 3.104], [0.0, 6.018, 3.104], [4.012, 10.03, 3.104], [4.012, 2.006, 3.104], [4.012, 6.018, 3.104], [0.0, 0.0, 4.398], [0.0, 4.012, 4.398], [0.0, 8.024, 4.398], [4.012, 12.035, 4.398], [4.012, 4.012, 4.398], [4.012, 8.024, 4.398], [6.022, 0.035, 5.677], [6.021, 4.035, 5.716], [6.022, 7.982, 5.705], [2.002, 0.029, 5.705], [2.003, 3.976, 5.716], [2.002, 7.977, 5.677], [6.032, 10.042, 7.162], [1.984, 10.006, 7.164], [6.012, 2.027, 7.249], [2.003, 5.985, 7.248], [5.998, 6.007, 7.322], [2.02, 2.006, 7.321], [4.009, 10.017, 8.627], [8.02, 10.014, 8.72], [7.987, 1.966, 8.868], [0.032, 6.03, 8.871], [3.956, 5.98, 8.874], [4.061, 2.015, 8.876], [4.021, 8.094, 10.019], [3.997, 11.936, 10.024], [8.019, 3.995, 10.107], [0.036, 11.935, 10.128], [7.981, 8.094, 10.131], [4.012, 3.997, 10.235], [2.043, 8.556, 11.256], [5.978, 11.475, 11.26], [5.947, 7.984, 11.371], [2.068, 0.007, 11.372], [6.134, 4.356, 11.612], [1.876, 3.637, 11.616], [2.238, 7.261, 13.034], [5.772, 0.735, 13.036], [2.931, 5.031, 13.12], [5.083, 2.966, 13.118], [2.476, 10.309, 13.158], [5.54, 9.721, 13.16], [5.232, 6.355, 13.179], [2.785, 1.639, 13.181], [7.845, 2.498, 13.21], [0.174, 5.492, 13.212], [8.019, 10.01, 13.919], [1.094, 0.248, 14.495], [6.923, 7.737, 14.496], [3.87, 8.286, 14.522], [4.147, 11.737, 14.522], [1.514, 3.686, 14.656], [6.506, 4.299, 14.657], [4.009, 3.994, 15.265], [6.691, 11.959, 15.299], [1.322, 8.063, 15.298], [7.727, 2.316, 15.854], [2.403, 10.401, 15.865], [5.064, 6.373, 15.821], [2.955, 1.617, 15.821], [5.616, 9.625, 15.865], [0.291, 5.671, 15.856], [2.676, 5.995, 16.508], [5.347, 1.992, 16.511], [8.022, 10.012, 16.524], [1.54, 3.664, 17.266], [4.255, 11.689, 17.231], [6.885, 7.663, 17.244], [6.474, 4.324, 17.268], [1.129, 0.324, 17.244], [3.76, 8.334, 17.23], [4.005, 3.992, 18.027], [6.701, 12.018, 18.047], [1.31, 8.002, 18.039], [0.175, 5.731, 18.645], [2.856, 1.718, 18.636], [5.523, 9.726, 18.633], [7.839, 2.255, 18.648], [2.494, 10.294, 18.64], [5.16, 6.27, 18.646], [2.668, 6.001, 19.306], [5.346, 1.987, 19.313], [8.018, 10.014, 19.318], [6.428, 4.367, 19.955], [1.095, 0.359, 19.942], [3.756, 8.375, 19.935], [1.583, 3.623, 19.956], [4.264, 11.644, 19.935], [6.918, 7.634, 19.945], [1.329, 8.005, 20.616], [4.011, 3.998, 20.634], [6.692, 12.016, 20.642], [0.21, 5.671, 21.342], [2.918, 1.666, 21.33], [5.561, 9.679, 21.32], [5.108, 6.33, 21.355], [7.793, 2.316, 21.345], [2.455, 10.336, 21.33], [2.657, 5.988, 22.118], [5.355, 1.997, 22.146], [8.013, 10.006, 22.113]]}, "structure_relaxed_in_r2scan": {"lattice_angstrom": [[8.024, 0.0, 0.0], [0.0, 12.035, 0.0], [0.983, -0.033, 38.005]], "species": ["Si", "Si", "Si", "Si", "Si", "Si", "Ta", "Ta", "Ta", "Si", "Si", "Si", "Si", "Si", "Si", "Si", "Si", "Si", "Ta", "Ta", "Ta", "Ta", "Ta", "Ta", "P", "P", "P", "P", "P", "P", "In", "In", "In", "In", "In", "In", "P", "P", "P", "P", "P", "P", "Al", "Al", "Al", "Al", "Al", "Al", "P", "P", "P", "P", "P", "P", "In", "In", "In", "In", "In", "In", "P", "P", "P", "P", "P", "P", "Al", "Al", "Al", "Al", "Al", "Al", "P", "P", "P", "P", "P", "P", "In", "In", "In", "In", "In", "In", "P", "P", "P", "P", "P", "P", "Al", "Al", "Al", "Al", "Al", "Al", "P", "P", "P", "P", "P", "P", "In", "In", "In", "In", "In", "In", "P", "P", "P", "P", "P", "P", "Al", "Al", "Al", "Al", "Al", "Al", "P", "P", "P", "P", "P", "P", "Si", "Si", "Si", "Si", "Ta", "Ta", "Ta", "Ta", "Ta", "Ta", "Si", "Si", "Si", "Si", "Si", "Si", "Si", "Ta", "Ta", "Ta", "Si", "Si", "Si", "Si", "Si", "Si", "Si", "Si", "Si", "Ta", "Ta", "Ta", "Ta", "Ta", "Ta", "Si", "Si", "Si", "Si", "Si", "Si", "Si", "Si", "Si", "Ta", "Ta", "Ta", "Si", "Si", "Si", "Si", "Si", "Si", "Si", "Si", "Si", "Ta", "Ta", "Ta", "Ta", "Ta", "Ta", "Si", "Si", "Si"], "cartesian_positions_angstrom": [[3.226, 11.777, -15.253], [0.198, 0.312, -15.244], [2.846, 8.318, -15.218], [5.518, 4.31, -15.238], [0.519, 3.738, -15.214], [5.851, 7.735, -15.216], [0.328, 8.048, -14.628], [3.022, 4.047, -14.522], [5.733, 12.082, -14.5], [4.668, 9.672, -13.944], [1.483, 10.416, -13.881], [2.005, 1.641, -13.892], [7.27, 5.669, -13.893], [6.757, 2.441, -13.868], [4.031, 6.457, -13.804], [7.132, 10.062, -13.341], [1.615, 6.008, -13.306], [4.347, 2.058, -13.191], [0.136, 0.387, -12.584], [3.464, 11.678, -12.568], [5.407, 4.406, -12.582], [0.641, 3.659, -12.542], [5.934, 7.779, -12.559], [2.554, 8.291, -12.512], [0.189, 8.224, -12.018], [3.049, 4.025, -11.819], [5.839, 0.197, -11.575], [4.444, 9.502, -11.604], [1.723, 11.815, -10.851], [6.952, 3.945, -10.781], [2.151, 6.344, -10.17], [6.001, 6.318, -10.013], [1.721, 2.196, -10.026], [2.075, 9.514, -9.749], [6.114, 10.228, -9.746], [5.91, 1.973, -9.649], [0.093, 6.054, -8.476], [4.028, 6.03, -8.374], [3.776, 2.06, -8.359], [0.054, 9.944, -8.219], [7.982, 1.949, -8.169], [4.053, 10.026, -8.204], [7.993, 4.069, -7.059], [3.969, 4.056, -7.034], [3.943, 0.047, -7.016], [4.053, 7.974, -6.983], [8.038, 7.916, -6.991], [0.017, 11.99, -6.936], [5.979, 0.001, -5.71], [5.99, 4.028, -5.723], [6.046, 7.998, -5.676], [2.003, -0.008, -5.654], [1.969, 4.025, -5.709], [2.028, 8.02, -5.692], [6.018, 10.03, -4.14], [6.018, 2.006, -4.14], [6.018, 6.018, -4.14], [2.006, 10.03, -4.14], [2.006, 2.006, -4.14], [2.006, 6.018, -4.14], [0.0, 10.03, -2.588], [0.0, 2.006, -2.588], [0.0, 6.018, -2.588], [4.012, 10.03, -2.588], [4.012, 2.006, -2.588], [4.012, 6.018, -2.588], [0.0, 0.0, -1.294], [0.0, 4.012, -1.294], [0.0, 8.024, -1.294], [4.012, 12.035, -1.294], [4.012, 4.012, -1.294], [4.012, 8.024, -1.294], [6.018, 0.0, 0.0], [6.018, 4.012, 0.0], [6.018, 8.024, 0.0], [2.006, 0.0, 0.0], [2.006, 4.012, 0.0], [2.006, 8.024, 0.0], [6.018, 10.03, 1.552], [6.018, 2.006, 1.552], [6.018, 6.018, 1.552], [2.006, 10.03, 1.552], [2.006, 2.006, 1.552], [2.006, 6.018, 1.552], [0.0, 10.03, 3.104], [0.0, 2.006, 3.104], [0.0, 6.018, 3.104], [4.012, 10.03, 3.104], [4.012, 2.006, 3.104], [4.012, 6.018, 3.104], [0.0, 0.0, 4.398], [0.0, 4.012, 4.398], [0.0, 8.024, 4.398], [4.012, 12.035, 4.398], [4.012, 4.012, 4.398], [4.012, 8.024, 4.398], [6.022, 0.034, 5.684], [6.022, 4.03, 5.713], [6.022, 7.988, 5.707], [2.001, 0.029, 5.708], [2.002, 3.986, 5.713], [2.002, 7.983, 5.683], [6.043, 10.042, 7.175], [1.979, 10.01, 7.174], [6.007, 2.027, 7.256], [2.016, 5.988, 7.254], [6.02, 6.004, 7.315], [2.003, 2.012, 7.316], [4.011, 10.022, 8.637], [8.023, 10.021, 8.752], [7.981, 1.979, 8.872], [0.042, 6.028, 8.871], [3.983, 5.973, 8.865], [4.04, 2.038, 8.867], [4.051, 8.08, 10.001], [3.972, 11.964, 10.0], [8.024, 4.004, 10.122], [0.002, 11.958, 10.139], [8.02, 8.082, 10.139], [4.013, 4.006, 10.257], [2.1, 8.544, 11.254], [5.922, 11.494, 11.254], [5.982, 7.969, 11.379], [2.041, 0.029, 11.379], [6.157, 4.311, 11.63], [1.866, 3.683, 11.631], [2.211, 7.272, 13.043], [5.804, 0.723, 13.046], [2.924, 5.052, 13.145], [5.094, 2.944, 13.148], [2.476, 10.333, 13.145], [5.542, 9.699, 13.144], [5.269, 6.323, 13.17], [2.749, 1.675, 13.173], [7.838, 2.485, 13.187], [0.18, 5.511, 13.188], [8.019, 10.016, 13.916], [1.107, 0.236, 14.482], [6.906, 7.757, 14.485], [3.88, 8.262, 14.502], [4.138, 11.768, 14.504], [1.484, 3.722, 14.655], [6.53, 4.276, 14.655], [4.006, 3.996, 15.272], [6.695, 11.968, 15.313], [1.322, 8.062, 15.309], [7.746, 2.318, 15.84], [2.419, 10.394, 15.834], [5.072, 6.383, 15.806], [2.939, 1.613, 15.804], [5.593, 9.635, 15.831], [0.271, 5.674, 15.842], [2.666, 5.995, 16.521], [5.348, 1.998, 16.521], [8.02, 10.014, 16.525], [1.533, 3.676, 17.267], [4.247, 11.702, 17.233], [6.88, 7.672, 17.25], [6.476, 4.313, 17.269], [1.136, 0.322, 17.25], [3.768, 8.33, 17.228], [4.006, 3.996, 18.029], [6.696, 12.025, 18.045], [1.321, 8.007, 18.04], [0.171, 5.735, 18.662], [2.85, 1.713, 18.659], [5.523, 9.727, 18.653], [7.841, 2.262, 18.666], [2.502, 10.297, 18.649], [5.165, 6.281, 18.666], [2.667, 6.002, 19.341], [5.344, 1.988, 19.332], [8.028, 10.021, 19.34], [6.434, 4.355, 19.976], [1.097, 0.348, 19.967], [3.755, 8.372, 19.959], [1.583, 3.632, 19.98], [4.261, 11.655, 19.956], [6.91, 7.655, 19.966], [1.323, 8.019, 20.641], [4.009, 3.994, 20.661], [6.687, 12.027, 20.648], [0.204, 5.689, 21.368], [2.905, 1.672, 21.366], [5.559, 9.706, 21.35], [5.124, 6.309, 21.375], [7.806, 2.304, 21.382], [2.467, 10.329, 21.366], [2.661, 5.996, 22.122], [5.353, 2.004, 22.157], [8.016, 10.024, 22.113]]}}], "notes_on_the_results": {"notes": ["in cells 1, 2 and 3 the two interfaces together are rich in the semiconductor's anions, as the search could choose among a face's endings and add atoms; a real contact with fewer to draw on could have another barrier", "the search could add or remove atoms at the chemical potentials given, as if from a reservoir, and the interface energy includes what that gained; had the two crystals been their only source, with pure elements left over or the alloy's proportions shifted, the same cells would give 1.77 J/m², or less if those elements reacted in turn", "along (001) this ordered alloy is a stack of pure planes, and the search tried only three of each face's four endings, so which parent compound's layer meets the contact, and a surplus of up to a plane, may come from that limit or from only a slight preference"]}, "run_times": ["structure search with the learned potential PET-MAD, 3 runs (191 to 221 atoms): 804 to 902 s each on 16 vCPUs (AMD EPYC, Intel Xeon).", "r²SCAN relaxation in our DFT code, 3 runs (191 to 221 atoms): 260 to 315 s each on 16 vCPUs (AMD EPYC, Intel Xeon).", "r²SCAN single point in our DFT code (203 atoms): 1,806 s on 16 vCPUs (Intel Xeon).", "r²SCAN single point in our DFT code, 2 runs (191 to 221 atoms): 247 to 267 s each on 16 vCPUs (Intel Xeon)."]}